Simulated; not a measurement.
{"formula": "La6N3SeS2", "space_group": "C2/m", "property": "relaxed structure and formation energy", "method": {"name": "r²SCAN", "program": "dft", "known_error": "On compounds other than oxides and halides in our tests, it missed measured formation enthalpies by 0.06 eV per atom and volumes by 1.6% on average. Its competing phases and elements may have used one too. Put on one zero, their energies agreed within 0.13 meV per atom in nine of ten, but about one magnetic run in fifty ended in another state."}, "notes": ["A learned potential took the relaxation's first steps, and DFT finished it. No distortion of lower symmetry was looked for, except any that an order of spins or orbitals brings, so the crystal may be unstable against one.", "The hull is built from a list of measured and predicted phases of these elements, in the same method. Most of those were relaxed by a learned potential and then loosely by DFT, which in a few left the potential's cell as it was.", "The states at the Fermi level are averaged over about 0.1 eV.", "A label such as La1 counts that element's sites, in the structure's order.", "Our list of phases has no other structure of this formula, so none was compared."], "structure": {"cell": {"a": 17.581, "b": 3.905, "c": 8.114, "beta": 106.37}, "sites": [["La", "4i", 0.1592, 0, 0.1034], ["La", "4i", 0.1776, 0, 0.5643], ["La", "4i", 0.4911, 0, 0.7777], ["N", "2a", 0, 0, 0], ["N", "4i", 0.3322, 0, 0.6689], ["Se", "2c", 0, 0, 0.5], ["S", "4i", 0.3335, 0, 0.1672]], "relaxed_in": "r²SCAN", "before_relaxation": {"source": "a calculated one from the Alexandria database", "space_group": "C2/m", "cell": {"a": 17.588, "b": 3.906, "c": 8.105, "beta": 106.49}, "sites": [["La", "4i", 0.1593, 0, 0.1025], ["La", "4i", 0.1776, 0, 0.5648], ["La", "4i", 0.4909, 0, 0.7771], ["N", "2a", 0, 0, 0], ["N", "4i", 0.3321, 0, 0.6691], ["Se", "2c", 0, 0, 0.5], ["S", "4i", 0.3336, 0, 0.1674]]}}, "values": {"formation_energy_eV_per_atom": -1.951, "energy_above_hull_meV_per_atom": 17, "cohesive_energy_eV_per_atom": 5.82, "band_gap_eV": 0.0, "states_at_fermi_level_per_eV_per_atom": 0.41, "unenhanced_sommerfeld_coefficient_mJ_per_K2_per_mol_of_atoms": 0.97, "density_g_per_cm3": 6.33, "volume_Å3_per_atom": 22.27, "magnetic_order": "none", "dimensions_of_bonding": 3, "is_polar": false, "nearest_neighbours_Å": {"La–N": 2.61, "La–S": 2.96, "La–Se": 3.02}, "neighbours": {"La1": "3 N (2 at 2.66 and 1 at 2.69 Å), 3 S (1 at 2.96 and 2 at 2.97 Å) and 9 La at 3.63 to 3.90 Å [LaN₃S₃ octahedron, angles 82 to 94°]", "La2": "3 N (1 at 2.61 and 2 at 2.69 Å), 2 S at 2.97 Å, 1 Se at 3.02 Å and 9 La at 3.59 to 3.96 Å [LaN₃S₂Se octahedron, angles 81 to 95°]", "La3": "3 N (2 at 2.63 and 1 at 2.68 Å), 1 S at 2.99 Å, 2 Se at 3.02 Å and 9 La at 3.53 to 3.96 Å [LaN₃SSe₂ octahedron, angles 81 to 96°]", "N1 and N2": "6 La at 2.61 to 2.69 Å", "Se": "6 La at 3.02 Å", "S": "6 La (1 at 2.96, 4 at 2.97 and 1 at 2.99 Å)"}, "lowest_mixture_of_other_formulas": [{"formula": "La3N2S", "space_group": "P-3m1", "share_of_atoms": 0.75, "formation_energy_eV_per_atom": -1.852, "structure_is_from": "OQMD"}, {"formula": "La2SeS", "space_group": "R-3m", "share_of_atoms": 0.167, "formation_energy_eV_per_atom": -2.348, "structure_is_from": "Alexandria"}, {"formula": "LaSe", "space_group": "Fm-3m", "share_of_atoms": 0.083, "formation_energy_eV_per_atom": -2.256, "structure_is_from": "the Materials Project"}], "energy_above_that_mixture_meV_per_atom": 17}, "notes_on_the_results": {"notes": ["Through its 3 N and 3 S, La1 shares edges with 12 La, and corners with 6 La (La–N/S–La 179 to 180°). Through its 3 N, 1 Se and 2 S, La2 shares edges with 12 La, and corners with 6 La (La–N/S/Se–La 179 to 180°). Through its 3 N, 2 Se and 1 S, La3 shares edges with 12 La, and corners with 6 La (La–N/S/Se–La 179 to 180°).", "The formation energy is relative to double hcp La, N₂ molecules, trigonal Se and orthorhombic S₈.", "No lower state came from starting with parallel spins. The first, coarse run had moments, which died in the relaxation."]}, "run_times": {"relaxation_and_ground_state": ["The learned potential PET-MAD, first guess at the structure, which DFT may not use (12 atoms): 11 s on 4 vCPUs (AMD EPYC).", "r²SCAN single point, 2 runs (12 atoms): 21 s (135 k-points, light settings) and 22 s (36 k-points, spin-polarised) on 4 vCPUs (AMD EPYC).", "r²SCAN single point, 3 runs (12 atoms): from 10 s (135 k-points, spin-polarised, light settings) to 16 s (405 k-points) on 16 vCPUs (AMD EPYC), summing to 38 s.", "r²SCAN relaxation, 2 runs (12 atoms, 160 k-points, spin-polarised, 5 steps): 31 to 37 s each on 16 vCPUs (AMD EPYC).", "r²SCAN single point with band energies (12 atoms, 200 k-points, bands at 239 k-points): 23 s on 16 vCPUs (AMD EPYC).", "Together these used 38 vCPU-minutes."]}}